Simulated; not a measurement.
{"formula": "C14H10Cl2N4", "space_group": "C2/c", "property": "refractive index and optical absorption", "method": {"name": "r²SCAN+rVV10 by independent particles, moved to HSE06's gap, without excitons, local fields, phonons or spin–orbit coupling", "program": "dft", "known_error": "In our tests on three crystals of molecules or rare-gas atoms the refractive index was 6 to 9% too high, partly because their relaxed cells are denser than the measured ones."}, "notes": ["Local fields, which are strong in a molecule or a molecular ion, would lower the index most along its bonds, and can halve the birefringence.", "The onsets rest on HSE06's gap, which is too narrow in such crystals, and leave out excitons, which lower a real edge and so take back much of that error, or reverse it. In our two tests, that gap lay 0.3 and 0.4 eV above the measured edge of absorption.", "The remaining notes are on the crystal's structure and ground state.", "In a crystal of molecules, the gap in r²SCAN+rVV10 was typically 35 to 45% narrower than by G₀W₀ in our tests."], "values": {"refractive_index_at_long_wavelengths": 1.83, "electronic_permittivity": 3.36, "refractive_index_at_589_nm": 1.89, "refractive_index_at_589_nm_by_polarisation": {"along b": 1.77, "at 6° from c": 1.82, "nearly perpendicular to the bc plane": 2.06}, "birefringence_at_long_wavelengths": 0.248, "birefringence_at_589_nm": 0.285, "abbe_number": 21, "onset_of_direct_absorption_at_1_per_μm_eV": 3.61, "onset_above_band_gap_eV": 0.12, "onset_of_direct_absorption_at_10_per_μm_eV": 4.0, "direct_absorption_at_589_nm_per_μm": 0, "efficiency_of_an_ideal_solar_cell_0.5_μm_thick_by_direct_absorption_percent": 0.7}, "structure": {"cell": {"a": 16.114, "b": 9.038, "c": 10.43, "beta": 123.24}, "sites": [["C", "8f", 0.0973, 0.0067, 0.3333], ["C", "8f", 0.0909, 0.4504, 0.9504], ["C", "8f", 0.1284, 0.4428, 0.3995], ["C", "8f", 0.1549, 0.355, 0.0687], ["C", "8f", 0.2042, 0.0223, 0.9103], ["C", "8f", 0.2299, 0.4309, 0.4677], ["C", "8f", 0.2435, 0.1305, 0.8624], ["H", "8f", 0.0116, 0.4383, 0.8967], ["H", "8f", 0.0768, 0.0291, 0.1219], ["H", "8f", 0.0794, 0.3676, 0.3074], ["H", "8f", 0.126, 0.2685, 0.1058], ["H", "8f", 0.2395, 0.1517, 0.5703], ["N", "8f", 0.0447, 0.0522, 0.1811], ["N", "8f", 0.0558, 0.0022, 0.4086], ["Cl", "8f", 0.1649, 0.2547, 0.7198]], "relaxed_in": "r²SCAN+rVV10", "starting_structure": "a measured one from the Crystallography Open Database"}, "ground_state": {"method": "r²SCAN+rVV10", "program": "dft", "energy_above_hull_meV_per_atom": 366, "magnetic_order": "none"}, "notes_on_the_results": {"notes": ["Every transition is moved up by 0.94 eV, which makes the least direct gap 3.55 eV, as in HSE06. The band gap in HSE06 is 3.49 eV, and without phonons nothing is absorbed between the two.", "The transition across r²SCAN+rVV10's least direct gap, at Γ, is forbidden or nearly so: its Kane energy 2|p|²/m is under 0.01 eV. The first transition at that point whose mean Kane energy is 1 eV or more lies 1.83 eV higher.", "Some polarisation reaches 1 per μm at 3.58 eV, and at 4.29 eV all of them do, a spread of 0.71 eV. The first polarisation lies at 18° from a and the last nearly perpendicular to the ab plane, 76° apart. In between, the strongest absorption falls back to 0.22 per μm, at 3.92 eV.", "Up to 11 eV, the mean ε₂, smoothed by 0.1 eV, has 6 peaks, of which the lowest in energy and the most prominent are 1.4 at 4.1 eV, 5.4 at 6.2 eV, 1.4 at 8.0 eV and 2.1 at 10.2 eV.", "The remaining notes are on the crystal's structure and ground state.", "Its volume ends 6% smaller than in the measured structure from which it began. The calculation leaves out thermal and zero-point expansion."]}, "run_times": {"this_property": ["HSE06 single point with band energies (60 atoms, 16 k-points, bands at 3 k-points): 29 s on 32 vCPUs (AMD EPYC).", "r²SCAN+rVV10 single point with independent-particle optics (60 atoms, 3×3×3 k-mesh, 250 bands, k·p interpolation between the k-points): 43 s on 16 vCPUs (Intel Xeon).", "r²SCAN+rVV10 single point with independent-particle optics (60 atoms, 3×3×3 k-mesh, 1 k-point for the optics, 86 empty bands): 42 s on 16 vCPUs (Intel Xeon).", "Together these used 38 vCPU-minutes."]}}